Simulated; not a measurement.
{"formula": "LaFe2Ge2", "space_group": "I4/mmm", "property": "surface energy and work function", "of": {"face": "(1 0 1)", "termination": "half a plane of La, with Fe at 0.96 Å beneath it as cut"}, "method": {"name": "r²SCAN on a slab", "program": "dft", "known_error": "In our r²SCAN tests on four faces of Fe and Ni, work functions were 0.25 to 1.0 eV too low, and Fe's mean surface energy matched measurement; other magnets' are untested."}, "notes": ["The slab was started in the crystal's magnetic order, and no other was tried at the face.", "The surface stress is rough: in our test on one face of a metal, it went from 0.8 to 1.9 N/m with the mesh and the thickness.", "The moments are sizes, for each element's outermost atoms, however deep those lie. Each is within a sphere whose radius is about 0.4 of its atom's shortest bond, so a change in that bond at the face changes the value by that alone.", "The cut leaves half of one plane on each side, and a face that ends in a whole plane can have very different values.", "The cut breaks 16.7 La–Fe (3.42 Å), 16.7 La–Ge (3.18 Å), 8.4 Fe–Fe (2.89 Å) and 8.4 Fe–Ge (2.48 Å) bonds per nm², for the two new faces together.", "The slab is bare and stoichiometric. A learned potential (PET-OMat) chose its cut and starting positions, from which r²SCAN relaxed it. A reconstruction may have been missed, and no other thickness was tried.", "The remaining notes are on the crystal's structure and ground state.", "r²SCAN puts the magnetic metals Cr, Fe and Co too low in energy beside many of their compounds, so one that has been made can seem unstable, most of all where that element is among its competing phases.", "r²SCAN can give a metal moments that are too large, or that the real one lacks, and can choose the wrong order."], "values": {"surface_energy_J_per_m2": 1.39, "work_function_eV": 2.49, "tensile_surface_stress_averaged_over_directions_N_per_m": 0.4, "outer_atoms_move_out_from_slab_middle_A": {"La": -0.2}, "moment_within_spheres_of_topmost_atoms_μB": {"Fe": 2.66}, "their_moment_within_spheres_in_the_crystal_μB": {"Fe": 2.86}}, "structure": {"cell": {"a": 4.085, "c": 10.976}, "sites": [["La", "2a", 0, 0, 0], ["Fe", "4d", 0, 0.5, 0.25], ["Ge", "4e", 0, 0, 0.3787]], "relaxed_in": "r²SCAN", "starting_structure": "a calculated one from the Materials Project", "slab": {"atoms": 30, "thickness_A": 11.5, "surface_cell": {"a": 6.2, "b": 8.17, "gamma": 70.8}}}, "ground_state": {"method": "r²SCAN", "program": "dft", "energy_above_hull_meV_per_atom": 43, "magnetic_order": "ferromagnetic"}, "notes_on_the_results": {"notes": ["Another cut of this face gives 1.25 J/m²."]}, "run_times": {"this_property": ["The learned potential PET-OMat, first guess at the structure, which DFT may not use (5 atoms): 10 s on 4 vCPUs (AMD EPYC).", "The learned potential PET-OMat, screening and relaxations of candidate slabs, 3 runs (at most 96 atoms): from 25 s (1 face) to 1.8 min (13 faces) on 16 vCPUs (Intel Xeon), summing to 2.7 min.", "r²SCAN relaxation in a fixed cell, 5 runs (spin-polarised, cell with vacuum): from 23 s (15 atoms, 81 k-points, 5 steps) to 2.3 min (30 atoms, 30 k-points, 6 steps) on 16 vCPUs (AMD EPYC), summing to 6.8 min.", "r²SCAN single point, 10 runs (spin-polarised): from 23 s (5 atoms, 3,332 k-points) to 2.1 min (30 atoms, 100 k-points, cell with vacuum) on 16 vCPUs (AMD EPYC), summing to 11 min.", "Together these used 5.4 vCPU-hours.", "These runs were for 5 cuts of its faces together."]}}